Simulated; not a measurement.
{"formula": "KSbSe2", "space_group": "P-1", "property": "relaxed structure and ground state", "method": {"name": "rev-vdW-DF2", "program": "VASP 6.6.1", "in_general": "The crystal is relaxed with density functional theory in VASP, a plane-wave PAW code, using rev-vdW-DF2, a nonlocal van der Waals functional, with spin. DFT starts from a learned potential's guess (PET-MAD or PET-OMat) where that lies near the starting structure, and from the starting structure too where the guess goes far. A few collinear magnetic orders are tried wherever a moment survives, and the relaxation keeps the starting symmetry unless such an order lowers it. All this is at 0 K, for perfectly ordered crystals, without zero-point energy, spin–orbit coupling or a Hubbard U. VASP gives the energies, forces and stresses, and our own optimiser moves the atoms and the cell, with the stress corrected for the finite cutoff."}, "values": {"volume_Å3_per_atom": 30.56, "density_g_per_cm3": 4.33, "formation_energy_eV_per_atom": -0.701, "band_gap_eV": 1.28, "least_direct_gap_eV": 1.31, "magnetic_order": "none"}, "structure": {"cell": {"a": 6.447, "b": 6.428, "c": 12.488, "alpha": 99.02, "beta": 99.05, "gamma": 102.61}, "sites": [["K", "2i", 0.0598, 0.3123, 0.1514], ["K", "2i", 0.4253, 0.7341, 0.5899], ["Sb", "2i", 0.0751, 0.2012, 0.648], ["Sb", "2i", 0.4885, 0.772, 0.0877], ["Se", "2i", 0.0599, 0.2196, 0.4058], ["Se", "2i", 0.099, 0.2226, 0.88], ["Se", "2i", 0.4725, 0.8125, 0.8623], ["Se", "2i", 0.4955, 0.2593, 0.6742]], "relaxed_in": "rev-vdW-DF2", "starting_structure": "a measured one from the Crystallography Open Database", "before_relaxation": {"space_group": "P-1", "cell": {"a": 6.445, "b": 6.45, "c": 12.481, "alpha": 99.25, "beta": 99.44, "gamma": 103.16}, "sites": [["K", "2i", 0.0637, 0.3241, 0.1536], ["K", "2i", 0.4159, 0.7264, 0.5868], ["Sb", "2i", 0.0792, 0.1955, 0.6512], ["Sb", "2i", 0.4912, 0.7759, 0.086], ["Se", "2i", 0.0631, 0.2142, 0.4057], ["Se", "2i", 0.1036, 0.2157, 0.8792], ["Se", "2i", 0.4758, 0.8173, 0.8646], ["Se", "2i", 0.4909, 0.2526, 0.6762]]}}, "measured": ["Measured at an unlisted temperature: a = 6.445 Å, b = 6.450 Å, c = 12.481 Å, α = 99.25°, β = 99.44° and γ = 103.16° (Zeitschrift für Naturforschung B 32, 1346, 1977; COD 7221206). The relaxed volume is 0.2% larger. In the measured cell, the relaxed fractional coordinates put every atom within 0.08 Å of its measured place."], "notes_on_the_results": {"notes": ["Relaxed KSbSe₂: space group P-1, 16 atoms in the primitive cell, 30.56 Å³ per atom, 4.33 g/cm³", "Neighbours: K1 and K2 have 7 Se at 3.21 to 3.78 Å. Sb1 and Sb2 have 4 Se at 2.59 to 3.03 Å [SbSe₄, with angles of 88 to 179°]. Se1 has 2 Sb at 2.60 and 3.03 Å and 4 K (3 at 3.21 to 3.32 and 1 at 3.78 Å). Se2 and Se3 have 2 Sb at 2.59 to 2.86 Å (92° apart) and 3 K at 3.31 to 3.42 Å. Se4 has 2 Sb at 2.61 and 3.00 Å and 4 K at 3.28 to 3.64 Å. The shortest K–K distance is 3.85 Å, K–Sb 3.86 Å and Sb–Sb 3.87 Å.", "Formation energy: −0.701 eV per atom, from bcc K (space group Im-3m), rhombohedral Sb (space group R-3m) and trigonal Se (space group P3_121).", "Magnetism: no moments survive from a start with parallel spins.", "Band gap (rev-vdW-DF2): 1.28 eV, indirect, from the zone-boundary point k = (0.5, 0, 0) to a point near k = (−0.48, 0.48, 0.14). The least direct gap is 1.31 eV, at a point near k = (−0.48, 0.48, 0.07). Here k is in the reciprocal axes of the conventional cell."]}, "run_times": {"this_calculation": ["VASP, rev-vdW-DF2 single point, 2 runs (16 atoms): 79 s (12 k-points, spin-polarised, light settings) and 2.0 min (40 k-points) on 32 vCPUs (Intel Xeon).", "The learned potential PET-OMat, finite-difference Hessian to precondition DFT's relaxation (16 atoms): 10 s on 4 vCPUs (AMD EPYC).", "VASP, rev-vdW-DF2 relaxation (16 atoms, 12 k-points, 4 steps): 3.3 min on 32 vCPUs (AMD EPYC).", "VASP, rev-vdW-DF2 single point with band energies (16 atoms, 24 k-points, bands at 251 k-points): 12 min on 32 vCPUs (Intel Xeon).", "Together these used 9.8 vCPU-hours."]}}